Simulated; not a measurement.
{"formula": "GdNiIn2", "space_group": "Cmcm", "property": "electric field gradients and quadrupole couplings", "method": {"name": "r²SCAN", "program": "our DFT code", "known_error": "In our tests on 74 crystals, none a known magnet or with a U, 83 quadrupole couplings lay typically 10% from the measured ones, but small ones can be far off, and in four salts with nearly degenerate d orbitals Fe's Mössbauer splittings were mostly 1.6 to 3 times too large."}, "notes": ["The gradients are for atoms at rest. Vzz is the tensor's principal value of largest size. A coupling is the size of eQVzz/h, for the isotope's tabulated quadrupole moment Q (Stone, IAEA, INDC(NDS)-0833, 2021).", "Spin–orbit coupling is left out, which can move the gradients at and beside Gd and In. In our tests it moved some heavy elements' by next to nothing, and Bi's in Bi₂Se₃ by over half.", "The gradient at Ni is less sure than the known error says. In our repeats of gradients over 0.3 × 10²¹ V/m² that passed our other checks, our DFT code's and VASP's sizes differed by over a quarter at 17 of 48 sites of Ni and 12 of 44 of Ir, against 4% of all others.", "The gradient at Gd is less sure than the known error says: in our tests on three metals, Gd's was 0.4 to 1.6 times the measured one.", "The gradients are those of the magnetic state, whose order, uneven filling of the orbitals or slight distortion can give a site a gradient or an asymmetry that the structure's symmetry forbids. Where it makes a site's atoms differ, the largest is given. An NQR line leaves out the hyperfine field of that order, which would split it.", "The remaining notes are on the crystal's structure and ground state.", "r²SCAN can choose the wrong magnetic order in a metal."], "caution": "Some of these results are doubtful; see the notes after them.", "structure": {"cell": {"a": 4.352, "b": 10.448, "c": 7.348}, "sites": [["Gd", "4c", 0, 0.0662, 0.25], ["Ni", "4c", 0, 0.7873, 0.25], ["In", "8f", 0, 0.3543, 0.0504]], "relaxed_in": "r²SCAN", "starting_structure": "a calculated one from the Open Quantum Materials Database"}, "values": {"sites": {"Gd": {"Vzz_1e21_V_per_m2": 9.73, "asymmetry": 0.82, "isotope": "155Gd", "quadrupole_coupling_size_MHz": 299, "highest_NQR_line_MHz": 165}, "Ni": {"Vzz_1e21_V_per_m2": -3.01, "asymmetry": 0.55, "isotope": "61Ni", "quadrupole_coupling_size_MHz": 11.8, "highest_NQR_line_MHz": 6.19}, "In": {"Vzz_1e21_V_per_m2": 8.87, "asymmetry": 0.11, "Vzz_axis": "along b", "isotope": "115In", "quadrupole_coupling_size_MHz": 166, "highest_NQR_line_MHz": 27.6}}}, "ground_state": {"method": "r²SCAN", "program": "our DFT code", "energy_above_hull_meV_per_atom": 0, "magnetic_order": "ferromagnetic"}, "notes_on_the_results": {"notes": ["Among the atoms of In, Vzz lies along 2 different directions.", "By Löwdin's projections, In's p orbital along the axis of Vzz holds 0.72 electrons, and the two across it 0.82 each on average. These counts move charge from anions to cations, so they compare only between sites with like neighbours, and to about 0.03 electron. In our tests an imbalance of under 0.2 electron followed the gradient poorly.", "At Gd and Ni, a coarser mesh of k-points may change the gradient by up to a quarter, or by 0.04 × 10²¹ V/m² where it is small.", "Where the asymmetry is near 1, Vzz's sign and axis say little."]}, "run_times": {"this_property": ["Our DFT code, r²SCAN single point with electric field gradients, 2 runs (8 atoms, spin-polarised): 61 s (1,080 k-points) and 1.8 min (2,304 k-points) on 16 vCPUs (AMD EPYC).", "Our DFT code, r²SCAN single point (8 atoms, 768 k-points, spin-polarised): 68 s on 16 vCPUs (AMD EPYC).", "Together these used 62 vCPU-minutes."]}}